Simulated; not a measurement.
{"formula": "VMo3Se8", "space_group": "P-6m2", "property": "magnetic ground state among collinear orders", "method": {"name": "r²SCAN+rVV10", "program": "dft", "known_error": "On metals of V to Ni other than oxides and halides in our tests, it told rightly whether a magnet has a net moment or is an antiferromagnet in 82 of 96, made strong magnets' net moments 14% too large on average, and gave moments to 13 of 22 that have no magnetic order. Its competing phases and elements may have used one too. Put on one zero, their energies agreed within 0.13 meV per atom in nine of ten, but about one magnetic run in fifty ended in another state."}, "notes": ["The moments are spins alone, and a site's is that within a sphere whose radius is about 0.4 of its atom's shortest bond.", "A label such as Se2 counts that element's sites, in the structure's order.", "Moments that are too large can reverse the polarisation's sign, as they do in iron.", "In our tests, without rVV10, r²SCAN made most magnetic metals' net moments too large, a few by over half. A weak moment can be several times too large, and even a large one may not be real."], "caution": "Some of these results are doubtful; see the notes after them.", "values": {"magnetic_order": "ferromagnetic", "kind_of_order_is_decided_in_this_method": false, "net_moment_μB_per_formula_unit": 0.99, "magnetisation_T": 0.047, "site_moments_μB": {"V": 1.03, "Se2": -0.09}, "spin_polarisation_at_fermi_level_percent": -44, "list_of_orders": [{"order": "parallel spins", "energy_meV_per_magnetic_atom": 0}, {"order": "spins opposed in none of the V–V pairs at 3.31 Å, none at 5.74 Å and all at 26.05 Å", "energy_meV_per_magnetic_atom": 0.0}, {"order": "spins opposed in 1/3 of the V–V pairs at 3.31 Å, 2/3 at 5.74 Å and none at 26.05 Å (0.5 to 1.1 μB on V)", "energy_meV_per_magnetic_atom": 44}, {"order": "spins opposed in 2/3 of the V–V pairs at 3.31 Å, 2/3 at 5.74 Å and all at 26.05 Å (0.5 μB on V)", "energy_meV_per_magnetic_atom": 107}]}, "structure": {"cell": {"a": 3.315, "c": 26.051}, "sites": [["V", "1a", 0, 0, 0], ["Mo", "1d", "1/3", "2/3", 0.5], ["Mo", "2g", 0, 0, 0.2496], ["Se", "2g", 0, 0, 0.4365], ["Se", "2h", "1/3", "2/3", 0.0609], ["Se", "2i", "2/3", "1/3", 0.1862], ["Se", "2i", "2/3", "1/3", 0.3131]], "relaxed_in": "r²SCAN+rVV10", "starting_structure": "a calculated one, made by putting other elements into a structure from the Materials Project or the Crystallography Open Database and relaxing it with the learned potential PET-OMat"}, "ground_state": {"method": "r²SCAN+rVV10", "program": "dft", "energy_above_hull_meV_per_atom": 3}, "notes_on_the_results": {"notes": ["By their coarse meshes of k-points, the list's energies can be several meV off.", "The polarisation is averaged over about 0.1 eV, and is negative since it favours the minority spin.", "The magnetic order is undecided, since the lowest states are too close to rank with confidence. One of them has opposed spins and no net moment, and the values are for another.", "This is the lowest state found from ten collinear starts. The list's distances and energies, per V, are from rougher runs with fewer k-points, on the structure relaxed from parallel spins. With the full k-points, and relaxed only where that promised a gain, the best other state lies within 0.1 meV per V of it. The list leaves out further states, from +107 up.", "The V ions lie on a symmetry axis and, by a rough count from the net moment, may have their d level partly filled, and no run started from a Jahn–Teller distortion that alternates from ion to ion. So r²SCAN+rVV10 could have missed a gap that needs such a distortion, or an order of the orbitals or charges.", "The majority spin has a gap of 0.06 eV, with the Fermi level within 0.05 eV of its lower edge.", "The ground state's bands, in r²SCAN+rVV10, touch or overlap only slightly, and that functional can close a real gap."]}}